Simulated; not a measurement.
{"formula": "C22H18F4I2N2S2", "space_group": "P-1", "property": "effective masses", "method": {"name": "r²SCAN+rVV10 without spin–orbit coupling or phonons, as the bare bands' conductivity masses, averaged over each edge's carriers at 300 K", "program": "The DFT code and BoltzTraP2 26.3.1"}, "notes": ["A carrier's mass is the harmonic mean over directions.", "The distance to the next band is the least at one k-point, among the states within 0.1 eV of the edge.", "Spin–orbit coupling on its heavy atoms can change the masses markedly.", "Coordinates of k are in the reciprocal axes of the conventional cell.", "The remaining notes are on the crystal's structure and ground state.", "In a crystal of molecules, the gap in r²SCAN+rVV10 was typically 35 to 45% narrower than by G₀W₀ in our tests."], "caution": "Some of these results are doubtful; see the notes after them.", "values": {"electron_mass_mₑ": 3.6, "electron_masses_by_direction_mₑ": {"at 10° from b": 1.7, "at 29° from [10−1]": 5.3, "at 22° from [111]": 16}, "electron_density_of_states_mass_mₑ": 5.0, "effective_density_of_conduction_states_at_300_K_per_cm3": 2.8e+20, "conduction_bottom_at": "near k = (−0.4, 0.5, 0.29)", "distance_to_the_next_conduction_band_eV": 0.26, "hole_mass_mₑ": 3.7, "hole_masses_by_direction_mₑ": {"at 10° from [10−1]": 2.0, "at 19° from [101]": 3.4, "at 2° from the normal to the ac plane": 31}, "hole_density_of_states_mass_mₑ": 6.0, "effective_density_of_valence_states_at_300_K_per_cm3": 3.7e+20, "valence_top_at": "zone-boundary point k = (0.5, 0, −0.5)", "distance_to_the_next_valence_band_eV": 0.0}, "structure": {"cell": {"a": 8.031, "b": 8.425, "c": 9.251, "alpha": 100.07, "beta": 92.2, "gamma": 111.11}, "sites": [["C", "2i", 0.0346, 0.4202, 0.207], ["C", "2i", 0.1359, 0.8308, 0.5999], ["C", "2i", 0.1454, 0.6024, 0.7396], ["C", "2i", 0.225, 0.7191, 0.6475], ["C", "2i", 0.2421, 0.5074, 0.7846], ["C", "2i", 0.3441, 0.974, 0.072], ["C", "2i", 0.3943, 0.7373, 0.6029], ["C", "2i", 0.4079, 0.5218, 0.737], ["C", "2i", 0.4139, 0.1157, 0.005], ["C", "2i", 0.4321, 0.8588, 0.0653], ["C", "2i", 0.4841, 0.6372, 0.6455], ["H", "2i", 0.0467, 0.4737, 0.1072], ["H", "2i", 0.0567, 0.2982, 0.1832], ["H", "2i", 0.0817, 0.3785, 0.5035], ["H", "2i", 0.0914, 0.1769, 0.5131], ["H", "2i", 0.1449, 0.5124, 0.2882], ["H", "2i", 0.1856, 0.4205, 0.859], ["H", "2i", 0.4547, 0.831, 0.5348], ["H", "2i", 0.3854, 0.3483, 0.3905], ["H", "2i", 0.4784, 0.4457, 0.774], ["N", "2i", 0.0268, 0.2476, 0.472], ["S", "2i", 0.2408, 0.0477, 0.6408], ["I", "2i", 0.1169, 0.9392, 0.1834], ["F", "2i", 0.334, 0.2301, 0.0064], ["F", "2i", 0.3698, 0.72, 0.1276]], "relaxed_in": "r²SCAN+rVV10", "starting_structure": "a measured one from the Crystallography Open Database"}, "ground_state": {"method": "r²SCAN+rVV10", "program": "dft", "energy_above_hull_meV_per_atom": 266, "magnetic_order": "none"}, "notes_on_the_results": {"notes": ["HSE06 puts the valence top at zone-boundary point k = (0.5, −0.5, 0.5), so the holes' masses may differ from these.", "The remaining notes are on the crystal's structure and ground state.", "Its volume ends 8% smaller than in the measured structure from which it began. The calculation leaves out thermal and zero-point expansion."], "on_the_method": {"known_error": "We have no test on crystals of molecules or on bands as narrow as its electrons' and holes', whose masses depend strongly on the functional, and whose real carriers often hop as small polarons."}}, "run_times": {"this_property": ["r²SCAN+rVV10 single point with band energies, 6 runs (50 atoms, 18 k-points): from 9 s (bands at 2 k-points) to 88 s (bands at 320 k-points) on 16 vCPUs (Intel Xeon), summing to 4.9 min.", "BoltzTraP2, band interpolation and Boltzmann transport (50 atoms, 5 bands, 586 irreducible k-points): 6 s on 4 vCPUs (AMD EPYC).", "Together these used 79 vCPU-minutes."]}}